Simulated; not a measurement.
{"formula": "Tl2CdGeS4", "space_group": "I-42m", "property": "refractive index and optical absorption", "method": {"name": "r²SCAN+rVV10 by independent particles, moved to HSE06's gap, without excitons, local fields, phonons or spin–orbit coupling", "program": "dft", "known_error": "In our tests on 54 crystals with direct gaps over 1.2 eV, it missed the refractive index measured below the gap by 3% on average, while Abbe numbers were about a quarter too high, and absorption near the edge was often only half the measured."}, "notes": ["If p, d or f levels of Tl form a band edge, spin–orbit coupling mixes them, which can brighten a weak or forbidden transition, though not one that parity forbids, and can shrink the spread between polarisations.", "The onsets share the error of HSE06's gap. In our tests on 56 compounds of Tl, Pb or Bi, HSE06 without spin–orbit coupling missed the measured gap by 0.5 eV on average, and was usually too wide.", "Coordinates of k are in the reciprocal axes of the conventional cell.", "The remaining notes are on the crystal's structure and ground state.", "Without spin–orbit coupling, a narrow gap in r²SCAN+rVV10 of a compound of Sb, Te, Hg or Tl can be too wide as well as too narrow.", "With spin–orbit coupling a gap in r²SCAN+rVV10 is usually too narrow, so it needn't be nearer the real one than the gap without."], "caution": "Some of these results are doubtful; see the notes after them.", "structure": {"cell": {"a": 7.732, "c": 6.536}, "sites": [["Tl", "4c", 0, 0.5, 0], ["Cd", "2a", 0, 0, 0], ["Ge", "2b", 0, 0, 0.5], ["S", "8i", 0.1607, 0.1607, 0.2879]], "relaxed_in": "r²SCAN+rVV10", "starting_structure": "a calculated one, made by putting other elements into a structure from the Materials Project or the Crystallography Open Database and relaxing it with the learned potential PET-OMat"}, "values": {"refractive_index_at_long_wavelengths": 2.68, "electronic_permittivity": 7.21, "refractive_index_at_589_nm": 2.95, "refractive_index_at_589_nm_by_polarisation": {"across c": 2.9, "along c": 3.04}, "birefringence_at_long_wavelengths": 0.14, "birefringence_at_589_nm": 0.142, "abbe_number": null, "onset_of_direct_absorption_at_1_per_μm_eV": 2.6, "onset_above_band_gap_eV": 1.13, "onset_of_direct_absorption_at_10_per_μm_eV": 2.92, "direct_absorption_at_589_nm_per_μm": 0.066, "efficiency_of_an_ideal_solar_cell_0.5_μm_thick_by_direct_absorption_percent": 6.7}, "ground_state": {"method": "r²SCAN+rVV10", "program": "dft", "energy_above_hull_meV_per_atom": 0, "magnetic_order": "none"}, "notes_on_the_results": {"notes": ["Every transition is moved up by 0.28 eV, which makes the least direct gap 1.47 eV, as in HSE06. That is also its band gap.", "The transition across r²SCAN+rVV10's least direct gap, at the zone-boundary point k = (1, 0, 0), is forbidden or nearly so: its Kane energy 2|p|²/m is under 0.01 eV. The first transition at that point whose mean Kane energy is 1 eV or more lies 1.13 eV higher.", "Direct absorption that is under 1 per μm, but can still matter in a thick piece, begins at the least direct gap of 1.47 eV.", "Some polarisation reaches 1 per μm at 2.58 eV, and at 2.72 eV all of them do, a spread of 0.13 eV. By axis, it is first reached at 2.58 eV across c and 2.72 eV along c.", "Up to 8 eV, the mean ε₂, smoothed by 0.1 eV, has a peak of 11 at 5.9 eV.", "Light of 589 nm lies above the direct gap, so the index there is the real part of a complex one, which we haven't tested and which can change fast with the wavelength. The mean index rises by 0.3047 from 656 to 486 nm, for an Abbe number of 6.4, which doesn't count, since the crystal absorbs at or near those wavelengths.", "Sunlight (AM1.5G) offers 29.9 mA/cm² above the band gap of 1.47 eV, of which a film 500 nm thick on a mirror, with no reflection at its front, absorbs 6.4. With only the radiative loss of a perfect absorber with that gap, a film's efficiency would be 6.7%.", "Spin–orbit coupling, which is left out, narrows the least direct gap by 0.22 eV, and may move the onsets by as much. The absorption at 589 nm could then be much stronger."]}, "run_times": {"this_property": ["HSE06 single point with band energies (8 atoms, 5×5×5 k-mesh, bands at 2 k-points): 43 s on 16 vCPUs (AMD EPYC).", "r²SCAN+rVV10 single point with independent-particle optics (8 atoms, 5×5×5 k-mesh, 79 bands, k·p interpolation between the k-points): 50 s on 4 vCPUs (Intel Xeon).", "r²SCAN+rVV10 single point with independent-particle optics (8 atoms, 5×5×5 k-mesh, 1 k-point for the optics, 13 empty bands): 39 s on 4 vCPUs (Intel Xeon).", "Together these used 17 vCPU-minutes."]}}